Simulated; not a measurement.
{"formula": "ScZrZn2", "space_group": "Cmcm", "property": "Bader charges", "method": {"name": "r²SCAN, with Bader's analysis of the density", "program": "our DFT code", "known_error": "In our tests on over 100 crystals, our DFT code's and VASP's mean charges of an element differed by 0.01 e in the median, and by about 0.3 e at most, in perchlorates, where our DFT code's match a calculation with all the electrons."}, "notes": ["A Bader charge is not an oxidation state: in a salt it's usually smaller, and in an alloy it also counts how the atoms share the space.", "Our own script averages the atoms' charges, and gives any maximum of the density on a bond between two like atoms of a non-metal or metalloid to those atoms.", "Electrons between the atoms, as in an electride, count as an atom's unless the density has a maximum there."], "caution": "The crystal's structure or ground state is in some doubt; see the notes after the results.", "values": {"mean_charges_e": {"Sc": 1.44, "Zr": 1.08, "Zn": -1.26}, "mean_basin_volumes_Å3": {"Sc": 12.0, "Zr": 17.5, "Zn": 22.0}}, "structure": {"cell": {"a": 6.674, "b": 9.411, "c": 4.688}, "sites": [["Sc", "4c", 0, 0.1255, 0.25], ["Zr", "4c", 0, 0.6235, 0.25], ["Zn", "8g", 0.2448, 0.8747, 0.25]], "relaxed_in": "r²SCAN", "starting_structure": "a calculated one from the Open Quantum Materials Database"}, "ground_state": {"method": "r²SCAN", "program": "our DFT code", "energy_above_hull_meV_per_atom": 16, "magnetic_order": "antiferromagnetic", "kind_of_order_is_decided_in_this_method": false}, "notes_on_the_results": {"notes": ["The remaining notes are on the crystal's structure and ground state.", "Another structure of this formula, one from Alexandria in space group P4/mmm, lies 8 meV per atom below the crystal.", "The magnetic order is undecided, since the lowest states are too close to rank with confidence. Only some starts reach its moments, and DFT often gives such a metal moments that the real one lacks, so this one's may not be real."]}, "run_times": {"this_property": ["Our DFT code, r²SCAN single point with Bader charges (16 atoms, 324 k-points, spin-polarised): 60 s on 16 vCPUs (AMD EPYC)."]}}